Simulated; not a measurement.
{"fragment": "SiF2", "formula": "SiF2", "face": "PtSi(011)", "about": "Part of a network of reactions for the thermal atomic layer deposition of PtSi on itself. The slab was cut from the crystal at rev-vdW-DF2's lattice (a = 5.657, b = 3.626, c = 5.967 Å), and is 8.2 Å thick, with its lowest 50% of atoms held and Si outermost. In rev-vdW-DF2 it had the lowest surface energy of 37 endings of 9 low-index faces that aren't polar, each in its smallest cell, at chemical potentials midway between those of the film's equilibria with its two neighbouring solids. In rev-vdW-DF2's tests of this slab with Cl, CO and an adatom, a finer k-mesh than the energies' moved an energy of adsorption by up to 0.02 eV (1.4%), and more held layers by 0.11 eV (9.7%), where the percentages are of those energies' mean size.", "method": "Plane-wave PAW DFT. rev-vdW-DF2 made the structures and vibrations, from starts that learned potentials proposed, and r²SCAN+rVV10, optB88-vdW and RPBE are single points on those structures. optB88-vdW is close kin to rev-vdW-DF2, so their agreement shows little, and RPBE has no dispersion, so it binds large fragments too weakly. A star marks what is adsorbed. Each fragment is alone in its cell on a clean face, where a film that grows is crowded and rough. Energies are electronic, with no zero-point energy unless they say so. The slab is Pt48Si48, with its lowest 48 atoms held, in a cell of 1.58 nm² by 25 Å, with a dipole correction. Its k-mesh is 2×2 shifted for structures and 2×2 shifted for energies, which are extrapolated from a Gaussian smearing of 0.2 eV. Each energy had a search for lower electronic states. rev-vdW-DF2's also tested for a magnet, and the other methods have spin only where it found one. Free molecules and solids were relaxed in rev-vdW-DF2 too, in cells and meshes of their own, and each method has one cutoff for them and the slab. Atoms count as bonded within 1.22 times the sum of their covalent radii plus 0.1 Å, and hollows of different stacking aren't told apart. Wavenumbers are with the slab held still, so by the reduced mass the stretch of a bond to one of its atoms is too low, by up to about half where that atom is much the lighter.", "search": "The learned potential PET-MAD relaxed 112 starts, which were made by docking it at random sites. It then tried 64 changes to the lowest. Another learned potential relaxed 144 more starts. DFT relaxed 5 of the proposed structures.", "known_errors": ["Against 9 binding energies of H, O and small molecules on Ru, Rh and Ir, derived from measurements, the mean absolute error was 0.33 eV (29% of the mean size) in rev-vdW-DF2, 0.49 (43%) in r²SCAN+rVV10, 0.33 (29%) in optB88-vdW and 0.29 (25%) in RPBE. In rev-vdW-DF2, all of them were too strong. RPBE's error is mostly that of NH₃ and two alkanes, which it binds too weakly or not at all. In rev-vdW-DF2, 7 differences between them of over 0.2 eV (0.61 on average) were 25% off, and 100% had the right sign. So rev-vdW-DF2 missed our pass mark (0.2 eV and 25%, with differences under 50% off and 85% right in sign). Trends between faces are barely tested. No measured case had a halogen, a precursor or a large ligand, or was on Mo or a compound.", "A random 75 early fragments were searched again, about three times as hard and from another seed. In rev-vdW-DF2 that found a state over 0.1 eV lower (3% of a mean formation energy) in 6 of them, by at most 0.8 eV. The larger ones among them had had about 50 to 65 starts on PET-MAD, where later ones have 112."], "first_starts_that_became_something_else_on_PET-MAD": {"SiF* + F*": 25}, "adsorption_energy_eV": {"reaction": "SiF2(g) → SiF2*", "rev-vdW-DF2": -1.91, "r²SCAN+rVV10": -2.29, "optB88-vdW": -1.9, "RPBE": -1.45, "range": "0.84 eV, 45% of their mean size (0.39 eV without RPBE)", "signs": "agree"}, "formation_energy_eV": {"reaction": "2 HF(g) + SiH4(g) → SiF2* + 3 H2(g)", "rev-vdW-DF2": -3.0, "r²SCAN+rVV10": -3.15, "optB88-vdW": -3.09, "RPBE": -2.34, "range": "0.81 eV, 28% of their mean size (0.15 eV without RPBE)", "signs": "agree"}, "desorption": {"about": "Whole, by detailed balance with an ideal gas, assuming that every collision sticks with no barrier, on 15 sites a nm². It may react sooner. The adsorbate's atoms vibrate harmonically on a rigid slab, with imaginary modes and those under 50 cm⁻¹ raised to that, which understates the entropy of what is loosely bound.", "°C": [200, 300, 400], "rev-vdW-DF2_zero_point_change_on_adsorbing_eV": 0.06, "free_energy_of_adsorption_at_10_Pa_eV": {"rev-vdW-DF2": [-0.6, -0.34, -0.09], "r²SCAN+rVV10": [-0.98, -0.73, -0.47], "optB88-vdW": [-0.59, -0.33, -0.08], "RPBE": [-0.14, 0.11, 0.37]}, "log10_rate_constant_per_s": {"rev-vdW-DF2": [-2.4, 0.9, 3.3], "r²SCAN+rVV10": [-6.5, -2.4, 0.4], "optB88-vdW": [-2.3, 1.0, 3.3], "RPBE": [2.5, 5.0, 6.7], "range": [9.0, 7.4, 6.3], "range_without_RPBE": [4.2, 3.4, 2.9]}}, "in_rev-vdW-DF2": {"bonded": "Si to 2 Pt and 1 Si", "bonds_to_the_slab_Å": {"Si2–Pt(s)": [2.44, 2.95], "Si2–Si(s)": [2.45]}, "own_bonds_Å": {"F1–Si2": 1.61, "Si2–F3": 1.61}, "bader_charge_e": 0.27, "bader_charges_e": {"F1": -0.86, "Si2": 1.99, "F3": -0.86}, "work_function_eV": {"clean": 5.07, "with_it": 5.31}, "d_band_centre_of_the_bonded_atoms_when_clean_eV": -3.4, "largest_move_of_a_slab_atom_Å": 0.34, "wavenumbers_cm-1": "53 125 131 154 170 301 337 790 842", "poses_and_their_eV_above_it_on_the_structures_mesh": [["Si to 2 Pt and 1 Si", 0.0], ["Si to 2 Si", 0.1], ["Si to 1 Pt and 1 Si", 0.18]], "structure_Å": "F1 0.00 0.00 2.08; Si2 -0.35 -1.24 1.12; F3 -0.47 -2.49 2.14; Pt(s) -0.66 0.46 -1.27; Pt(s) 1.31 -1.60 -0.64; Si(s) -2.49 -0.83 -0.01"}, "run_times": ["a search for a fragment's poses with the learned potential PET-MAD (99 atoms): 655 s on 16 vCPUs (Intel Xeon).", "relaxations with a learned potential, and not DFT (99 atoms): 22 s on one shared H100.", "rev-vdW-DF2 relaxation of a slab, 6 runs (96 to 99 atoms): 43 to 206 s each on 16 vCPUs (AMD EPYC, Intel Xeon).", "rev-vdW-DF2 single point on a slab, with a search for lower electronic states, 3 runs (96 to 99 atoms): 25 to 295 s each on 16 vCPUs (AMD EPYC).", "r²SCAN+rVV10 single point on a slab, with a search for lower electronic states, 2 runs (96 to 99 atoms): 137 to 325 s each on 16 vCPUs (AMD EPYC, Intel Xeon).", "optB88-vdW single point on a slab, with a search for lower electronic states, 2 runs (96 to 99 atoms): 42 to 80 s each on 16 vCPUs (AMD EPYC, Intel Xeon).", "RPBE single point on a slab, with a search for lower electronic states, 2 runs (96 to 99 atoms): 25 to 49 s each on 16 vCPUs (AMD EPYC, Intel Xeon).", "rev-vdW-DF2 force constants of an adsorbate by finite differences in the DFT code (99 atoms): 325 s on 16 vCPUs (AMD EPYC)."]}